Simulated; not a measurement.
{"formula": "SiAs2", "space_group": "Pbam", "property": "one free layer's structure and bands, and the energy to peel it off the crystal", "method": {"name": "r²SCAN+rVV10, with HSE06 for the gap that is marked so", "program": "dft", "known_error": "In our tests its exfoliation energies lay within the wide scatter of measurements for three crystals and 35% under the one measurement for a fourth, the gaps of 11 monolayers were on average a fifth narrower than tunnelling spectra give on a substrate (which itself narrows them), and the ionisation energies of three dichalcogenides were within 0.15 eV of the usual values on a substrate, so that with the narrow gaps their affinities came out 0.4 to 0.6 eV too large, while wide-gap BN's ionisation energy was 1.5 eV too small. Those tests were all without HSE06."}, "notes": ["X lies along the layer's a, and Y along its b.", "The layer's values leave out spin–orbit coupling.", "The layer was relaxed with about 14 Å of vacuum between its images, keeping its symmetry, and wasn't tested for distortions or unstable vibrations. Its cell is converged to about 0.3% by its stress, with any steps made between relaxations in fixed cells.", "The space group and the ground state are the bulk crystal's, as are the sizes of the errors in the later notes, though their warnings about the method hold for the layer too.", "The remaining notes are on the crystal's structure and ground state.", "The gap in r²SCAN+rVV10 is typically 20 to 30% too narrow, by our tests."], "caution": "Some of these results are doubtful; see the notes after them.", "structure": {"free_layer": {"layer_group_in_its_standard_setting": "pm2_1b", "cell": {"a": 3.637, "b": 10.415, "gamma": 90.0}, "columns": ["element", "x", "y", "height_Å"], "atoms": [["Si", 0.0, 0.0705, -1.427], ["Si", 0.5, 0.7878, -0.293], ["Si", 0.5, 0.2878, 0.293], ["Si", 0.0, 0.5705, 1.427], ["As", 0.0, 0.2436, -2.975], ["As", 0.5, 0.9391, -2.071], ["As", 0.5, 0.372, -1.974], ["As", 0.0, 0.649, -0.79], ["As", 0.0, 0.1489, 0.79], ["As", 0.5, 0.872, 1.974], ["As", 0.5, 0.4391, 2.071], ["As", 0.0, 0.7436, 2.975]], "relaxed_in": "r²SCAN+rVV10"}, "bulk_crystal": {"cell": {"a": 10.171, "b": 15.047, "c": 3.65}, "sites": [["Si", "4g", 0.0918, 0.1462, 0], ["Si", "4h", 0.1897, 0.7641, 0.5], ["As", "4g", 0.1671, 0.2942, 0], ["As", "4g", 0.2277, 0.5449, 0], ["As", "4h", 0.0472, 0.8896, 0.5], ["As", "4h", 0.0983, 0.6141, 0.5]], "relaxed_in": "r²SCAN+rVV10", "starting_structure": "a calculated one from the Materials Project"}}, "values": {"exfoliation_energy_meV_per_Å2": 19.6, "exfoliation_energy_meV_per_atom": 61, "layer_band_gap_eV": 1.72, "layer_gap_is_direct": null, "layer_least_direct_gap_eV": 1.72, "layer_least_direct_gap_at": "a point 0.7 of the way from Γ to Y", "layer_band_gap_hse06_eV": 2.09, "layer_ionisation_energy_eV": 5.55, "layer_electron_affinity_eV": 3.83, "layer_magnetic_order": "none", "layer_thickness_between_outermost_nuclei_Å": 5.95, "layer_strain_when_freed_percent": {"least": -0.4, "greatest": 2.4}, "layer_spacing_in_the_crystal_Å": 7.52, "shortest_contact_between_layers_Å": 3.46}, "ground_state": {"method": "r²SCAN+rVV10", "program": "dft", "energy_above_hull_meV_per_atom": 0, "magnetic_order": "none"}, "notes_on_the_results": {"notes": ["The layer's gap comes out indirect, with its valence top at a point 0.8 of the way from Γ to Y and its conduction bottom at a point 0.6 of the way from Γ to Y, but by under 0.1 eV, too little for the method to settle.", "In HSE06, by the DFT code, at the same positions and without spin–orbit coupling, the layer's gap is 2.09 eV, direct or nearly so. The crystal's gap in HSE06 is 1.50 eV.", "The shortest contact between the crystal's layers is As–As, which may be partly a chemical bond, unlike those in the van der Waals crystals of our tests."]}, "run_times": {"this_property": ["r²SCAN+rVV10 single point, 11 runs (24 atoms, 42 k-points): 9 to 15 s each on 16 vCPUs (AMD EPYC), summing to 2.4 min.", "r²SCAN+rVV10 single point, 2 runs (12 atoms, 21 k-points, cell with vacuum): 16 to 27 s each on 4 vCPUs (AMD EPYC).", "r²SCAN+rVV10 relaxation in a fixed cell, 5 runs (12 atoms, 21 k-points, cell with vacuum): from 11 s (5 steps) to 16 s (6 steps) on 16 vCPUs (AMD EPYC), summing to 70 s.", "r²SCAN+rVV10 single point with band energies, 4 runs (12 atoms, 21 k-points, cell with vacuum): from 11 s (bands at 16 k-points) to 22 s (bands at 46 k-points) on 16 vCPUs (AMD EPYC), summing to 60 s.", "HSE06 single point with band energies, 2 runs: 40 s (12 atoms, 18 k-points, bands at 4 k-points) and 48 s (24 atoms, 32 k-points, bands at 2 k-points) on 32 vCPUs (AMD EPYC).", "Together these used 2.0 vCPU-hours."]}}